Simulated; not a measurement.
{"formula": "CrNi4Rh", "space_group": "P-1", "property": "altermagnetism and spin splitting", "method": {"name": "r²SCAN", "program": "dft", "known_error": "Its classing of a given order agreed with a second analysis for all 137 antiferromagnets in our tests, so it is as sure as the calculated order and structure."}, "notes": ["The remaining notes are on the crystal's structure and ground state.", "r²SCAN puts the magnetic metals Cr, Fe and Co too low in energy beside many of their compounds, so one that has been made can seem unstable, most of all where that element is among its competing phases.", "r²SCAN can give a metal moments that are too large, or that the real one lacks, and can choose the wrong order."], "caution": "The crystal's structure or ground state is in some doubt; see the notes after the results.", "values": {"is_altermagnet": false, "largest_spin_moment_within_a_sphere_μB": 2.58}, "structure": {"cell": {"a": 4.792, "b": 4.925, "c": 6.705, "alpha": 95.93, "beta": 95.62, "gamma": 116.59}, "sites": [["Cr", "2i", 0.0141, 0.2652, 0.0594], ["Ni", "2i", 0.1506, 0.901, 0.6023], ["Ni", "2i", 0.175, 0.4313, 0.7107], ["Ni", "2i", 0.3178, 0.074, 0.2849], ["Ni", "2i", 0.349, 0.5983, 0.3961], ["Rh", "2i", 0.4827, 0.234, 0.9364]], "relaxed_in": "r²SCAN", "starting_structure": "a calculated one from the Alexandria database"}, "ground_state": {"method": "r²SCAN", "program": "dft", "energy_above_hull_meV_per_atom": 100, "magnetic_order": "antiferromagnetic", "kind_of_order_is_decided_in_this_method": false}, "notes_on_the_results": {"notes": ["In the calculated order, spins are parallel out to 2.57 Å, and opposed in all of the Cr–Cr pairs at 2.58 Å and in none of the Ni1–Ni2 pairs at 2.58 Å. An element's sites are numbered as they come in the structure. The real crystal's pattern can be another.", "It isn't an altermagnet, since a translation takes one spin's atoms to the other's, which makes the two spins' bands the same at every k-point. None of the orders that were searched is one.", "The remaining notes are on the crystal's structure and ground state.", "The magnetic order is undecided, since the lowest states are too close to rank with confidence."]}}